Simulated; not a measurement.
{"formula": "SiC", "space_group": "F-43m", "property": "point defect", "of": {"defect": "O on C's site"}, "method": {"name": "DD-RSH-CAM supercell at one k-point, with the atoms relaxed from where r²SCAN left them after a search in PBEsol, and corrected for its size, with r²SCAN's changes of energy in a larger supercell of 144 atoms", "program": "VASP 6.6.1, with our DFT code for the band gap and the permittivities, and pydefect 0.10.1 for the correction", "known_error": "This sort of defect wasn't checked systematically, but donors' levels deeper than 0.1 eV were 0.4 eV from measured ones on average, and anion vacancies' 0.2 eV; those tests had no larger supercell and no relaxation in the hybrid. This method failed a later check on impurities of many sorts, though it would have passed without the cases in Ge. It missed 6 of 24 measured levels, and we allowed at most a fifth. With each missed one put at a band edge, it was off by 19% of the gap on average, and a guess of mid-gap by 28%. That leaves out 82 more, which it hadn't settled or hadn't been run for. Of the 17 in hosts other than Ge it missed 3, and was off by 14%, against that guess's 25%."}, "notes": ["Charges from +2 to 0 were calculated, in a supercell of 72 atoms whose images lie 9.7 Å apart. There, at one mean-value k-point, away from Γ, VASP relaxed nine defect structures with PBEsol, and then, with r²SCAN, the best at each charge that the defect held. A relaxation stops, often at its first step in the second functional, once it is predicted to gain under 4 meV more in the first or 8 meV in the second, and that gain is counted. One that runs out of steps may have up to 50 meV left. The size correction (after Kumagai and Oba) uses a static permittivity of 9.8.", "The remaining notes are on the crystal's structure and ground state.", "The gap in r²SCAN is typically 20 to 30% too narrow, by our tests."], "caution": "Some of these results are doubtful; see the notes after them.", "values": {"stable_charges": null, "transition_levels": null}, "structure": {"cell": {"a": 4.356}, "sites": [["Si", "4a", 0, 0, 0], ["C", "4c", 0.25, 0.25, 0.25]], "relaxed_in": "r²SCAN", "starting_structure": "a measured one from the Crystallography Open Database"}, "ground_state": {"method": "r²SCAN", "program": "our DFT code", "energy_above_hull_meV_per_atom": 0, "magnetic_order": "none"}, "notes_on_the_results": {"notes": ["VASP then relaxed the perfect cell and three of the defect's structures in DD-RSH-CAM, on the same lattice. The perfect cell's atoms hardly moved. The valence-band top is the perfect cell's highest level, moved by r²SCAN's step from its k-point to the true top, and the gap of 2.5 eV is DD-RSH-CAM's by our DFT code. DD-RSH-CAM's share of exact exchange falls from 100% at short range to 15% at long range, which is the inverse of the crystal's electronic permittivity, and is half way between at 0.3 Å.", "With r²SCAN, VASP also relaxed the states that are stable or nearly so in a larger supercell, of 144 atoms whose images lie 12.7 Å apart, and corrected them likewise. That changed their energies by −0.02 eV at +2, 0.00 eV at +1 and −0.07 eV at 0. DD-RSH-CAM wasn't run in that cell, and its energies at those charges are given the same changes.", "Its levels in DD-RSH-CAM aren't settled, since at a charge of +1 and 0 a carrier has a wide orbital, which in so small a cell gains up to 0.3 eV too much by exchange with itself.", "Counting from the valence-band top, the study from r²SCAN's energies, in HSE06's gap of 2.2 eV, has (+2/+1) at 1.93 eV; (+1/0) not settled. That puts (+2/+1) 0.30 eV below HSE06's conduction-band bottom.", "These further numbers aren't settled. By DD-RSH-CAM's own states, at +2, +1 and 0, (+2/+1) lies 0.48 eV below the conduction-band bottom, and (+1/0) lies 0.14 eV below the conduction-band bottom. The energy of so spread an electron depends on the cell. At its one k-point, the perfect crystal's lowest empty level lies 0.79 eV above the conduction-band bottom, and the electron gains up to 0.31 eV by exchange with itself.", "The functionals r²SCAN and HSE06 agree that this defect can turn positive (a donor level), and that it is stable at a charge of +2, +1 and 0. A level counts here however deep it is, and needn't dope the crystal. Further charges may be stable in each. The defect has no settled list of charges in DD-RSH-CAM. No level has a value in two of them. These results aren't independent: each hybrid starts from r²SCAN's structures and spins and tries no other charge, and r²SCAN takes HSE06's band edges.", "Across a series of dopants on C's site in this crystal, r²SCAN, HSE06 and DD-RSH-CAM only partly agree on the trend of the levels that all three give as values. Among 7 dopants, 14 pairs of those levels have the same charges and lie at least 5% of the gap apart in some functional, and all three put 10 of these pairs in the same order. That leaves out any level that one of them doesn't settle, on which they may agree less. On whether a dopant can turn positive, negative, both or neither anywhere in the gap, they agree for 7 of the 7 whose stable charges all three give."]}, "run_times": {"this_property": ["Our DFT code, r²SCAN DFPT permittivity and Born charges with their ground state (2 atoms, 432 k-points, further k-points of its own for the field's response): 5 s on 4 vCPUs (Intel Xeon Platinum 8488C).", "Our DFT code, RPA@r²SCAN dielectric matrix at one q-point with its ground state (2 atoms, 16 k-points, 186 empty bands, 150 eV screening cutoff): 2 s on 4 vCPUs (Intel Xeon).", "Our DFT code, DD-RSH-CAM single point (2 atoms, 432 k-points): 3 s on 16 vCPUs (AMD EPYC).", "Our DFT code, DD-RSH-CAM's screened stand-in single point with band energies (2 atoms, 432 k-points, bands at 1 k-point): 5 s on 16 vCPUs (AMD EPYC).", "Our DFT code, r²SCAN single point (2 atoms, 432 k-points): 3 s on 4 vCPUs (AMD EPYC).", "Our DFT code, HSE06 single point with band energies (2 atoms, 432 k-points, bands at 1 k-point): 4 s on 16 vCPUs (AMD EPYC).", "Our DFT code, r²SCAN single point with band energies (2 atoms, 10×10×10 k-mesh, bands at 4 k-points): 3 s on 4 vCPUs (AMD EPYC).", "Our DFT code, r²SCAN DFPT Γ-point phonons, permittivity and Born charges with their ground state (2 atoms, 432 k-points, further k-points of its own for the field's response): 5 s on 4 vCPUs (AMD EPYC).", "pydefect, finite-size charge corrections, 11 runs: 2 to 3 s each on 4 vCPUs (AMD EPYC), summing to 24 s.", "Its runs, timed or not, include those on the perfect crystal, and the semilocal search for the defect's structures."]}}